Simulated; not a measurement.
{"material": "amorphous ZrSiO₄", "defect": "Cl in place of O", "method": "These results are calculated by density functional theory, in the hybrid HSE06 unless a key names another functional. The film is modelled by 6 periodic cells, with no surface, which were chosen from 8 for a low energy, a wide gap and few dangling bonds. First the learned potential PET-MAD-S 1.6 quenched them from the melt at about 70 K/ps, with springs to keep hot anions from pairing. r²SCAN then aged each by keeping whichever of over 100 local disturbances lowered it, and r²SCAN+rVV10 relaxed it to zero stress. Plain r²SCAN then relaxed its atoms once more. Each site is a random O atom of a cell. The film only relaxes about the defect, and isn't melted or annealed with it, so an impurity that was there during growth may be bonded otherwise. Our plane-wave PAW DFT code relaxed each charge at fixed volume and spin, first in r²SCAN (500 eV) from distorted starts and from the neighbouring charges' structures, and then in HSE06 (450 eV) from the best of those, at Γ. Spin–orbit coupling and zero-point motion are left out. Charged cells have Kumagai and Oba's correction, and vertical levels that of Gake et al., both in our own code, with the film's dielectric constants from perturbation theory in r²SCAN, at Γ in one to three of its cells.", "known_error": "In our tests, mostly on vacancies, H and main-group guests in oxides and nitrides, a site's thermodynamic level in HSE06 moved by 0.05 eV in VASP at the same structures (root mean square), by 0.2 in a cell four times as large, and by 0.2 with 60% more starts, which moved a mean of six sites by 0.1. Most hardly moved, and a few by 1 eV or more. Those starts moved HSE06's vertical levels by 0.4 eV, and formation energies in both HSE06 and r²SCAN by 0.2, apart from two sites in Si₃N₄. Where we compared them, HSE06's gaps of such cells lay from about 1.5 eV under measured ones (SiO₂ and AlN) to about 1 over (Nb₂O₅), so whether a level near an edge is in a real film's gap isn't settled.", "check_against_measurements": "In HSE06, eleven vertical levels in amorphous oxides were 0.9 eV from measured absorption, photoemission and detrapping energies (root mean square), which misses our bar of 0.6, though an absorption also has the attraction that these leave out. The error in a change was 1.2 eV, against 2.1 for predicting none. HSE06's thermodynamic levels in two silicate glasses failed against redox potentials in melts: under 80% of pairs were in order, and changes were worse than predicting none. A melt compensates each charge and these cells don't, and the errors follow the defect's charge, by about 1 eV for each unit.", "definitions": "A level is the Fermi level at which two relaxed charges are equal in energy, whatever barrier lies between them. A vertical level keeps the atoms of its first charge, and has no attraction between electron and hole. Each method's edges are its own highest filled and lowest empty levels of the same cell with nothing added. They can be tail states, and they and the film's own traps can lie on the miscoordinated atoms that a fast quench leaves. U is the level at which a charge gains an electron less that at which it loses one. It is given only at sites where every carrier is on or beside the defect, so its mean needn't be the difference of the mean levels. A carrier counts as spread if under about half of it lies in a sphere of 15 atoms' volume. So small a cell can't hold a shallow, hydrogen-like state. A state with no unpaired electron is spin-restricted. Each method has its own state of each charge, which is the lowest that it found, except that one with a spread carrier has to be 0.7 eV lower to count, and one with a carrier trapped elsewhere 0.5 eV. Charges that weren't tried can be lower, as the film itself can trap further carriers. A bond is any contact within 0.45 Å of the covalent radii's sum that no third atom bridges at over 80°. Formation energies have the Fermi level at the method's own valence edge, and exchange atoms with Cl₂ molecules and O₂ molecules. They leave out what the glass itself gained, where undoing the defect shows a gain. An atom's spin or share is that in its Voronoi cell.", "charges_tried": ["+1", "0", "−1"], "site": "3 of 6", "place_angstrom": [1.26, 10.71, 3.89], "bonds_of_the_O_that_was_there_in_r2scan": "Si at 1.61, Zr at 1.97 Å", "the_host_cells_atoms_by_number_of_bonds_in_r2scan": {"O": {"2": 35, "3": 36, "4": 1}, "Si": {"4": 18}, "Zr": {"5": 2, "6": 12, "7": 4}}, "structure_before_relaxing_made_from_the_r2scan_host": {"lattice_angstrom": [[10.848, -0.002, -0.094], [0.002, 11.508, -0.171], [-0.094, -0.176, 11.243]], "positions_angstrom": {"O1": [0.78, 3.13, 5.16], "O2": [8.02, 4.83, 6.69], "O3": [3.99, 6.51, 6.01], "O4": [7.89, 0.67, 5.81], "O5": [2.69, 11.34, 8.39], "O6": [3.62, 6.67, 0.74], "O7": [9.21, 7.22, 9.17], "O8": [5.0, 9.96, 8.96], "O9": [8.06, 8.43, 2.76], "O10": [6.27, 6.5, 0.48], "O11": [8.39, 2.78, 8.98], "O12": [2.01, 3.77, 9.98], "O13": [9.93, 1.72, 6.6], "O14": [1.41, 6.09, 8.55], "O15": [4.26, 0.64, 5.85], "O16": [6.31, 8.15, 7.55], "O17": [3.59, 4.4, 3.79], "O18": [5.92, 10.49, 6.37], "O19": [2.33, 8.51, 7.72], "O20": [8.98, 3.4, 0.19], "O21": [10.34, 4.21, 2.33], "O22": [10.35, 4.62, 9.74], "O23": [9.97, 0.84, 4.06], "O24": [1.38, 7.99, 1.55], "O25": [10.65, 4.18, 7.25], "O26": [-0.04, 9.41, 8.21], "O27": [10.43, 7.43, 3.07], "O28": [1.72, 0.41, 10.93], "O29": [10.73, 1.99, 9.95], "O30": [5.35, 2.07, 4.16], "O31": [4.7, 7.31, 9.29], "O32": [9.02, 5.8, 1.0], "O33": [6.46, 0.85, 8.43], "O34": [2.81, 1.86, 3.83], "O35": [6.04, 3.16, 10.44], "O36": [8.55, 5.71, 4.28], "O37": [10.49, 9.04, 5.04], "O38": [7.59, 8.79, 5.36], "O39": [4.85, 2.76, 1.59], "O40": [5.09, 6.25, 2.82], "O41": [9.86, 6.91, 6.44], "O42": [4.05, 2.05, 8.38], "O43": [5.1, 8.67, 1.5], "O44": [7.59, 5.12, 9.41], "O45": [1.25, 6.22, -0.11], "O46": [9.02, -0.09, 9.77], "O47": [3.81, 4.74, 8.21], "O48": [2.45, 8.43, 10.49], "O49": [1.62, 5.68, 3.09], "O50": [8.16, 10.02, 7.68], "O51": [7.44, 3.96, 2.23], "O52": [3.29, 8.52, 3.32], "O53": [0.8, 0.64, 2.0], "O54": [7.84, 10.41, 0.95], "O55": [4.06, 1.56, -0.35], "O56": [8.59, 3.05, 4.76], "O57": [6.32, 4.44, 4.81], "O58": [9.15, 1.08, 1.29], "O59": [1.45, 2.14, 7.64], "O60": [3.57, 10.86, 1.86], "O61": [10.12, 10.1, 2.32], "O62": [6.59, 1.1, 0.5], "O63": [7.26, 12.07, 2.9], "O64": [7.05, 8.5, 10.0], "O65": [6.07, 3.52, 7.81], "O66": [5.33, 10.14, 3.67], "O67": [1.95, 2.95, 1.56], "O68": [1.73, 7.52, 5.07], "O69": [9.23, 8.39, 0.35], "O70": [3.9, 3.2, 6.08], "O71": [0.03, 9.95, 10.64], "Si72": [4.3, 9.6, 2.57], "Si73": [7.0, 9.33, 6.71], "Si74": [9.64, 3.15, 10.04], "Si75": [2.3, 7.48, 0.33], "Si76": [6.91, 3.65, 9.17], "Si77": [5.07, 7.05, 1.38], "Si78": [0.38, 2.84, 6.69], "Si79": [5.72, 8.52, 9.04], "Si80": [8.79, 9.31, 1.65], "Si81": [0.07, 11.42, 3.08], "Si82": [4.45, 3.42, 7.59], "Si83": [8.87, 4.24, 1.58], "Si84": [7.67, 0.48, 1.53], "Si85": [1.13, 5.06, 9.76], "Si86": [9.09, 1.59, 5.17], "Si87": [3.94, 2.0, 4.99], "Si88": [7.89, 4.5, 5.12], "Si89": [5.47, 2.21, 0.18], "Zr90": [10.52, 0.35, 11.28], "Zr91": [8.9, 7.65, 4.44], "Zr92": [1.15, 8.77, 3.56], "Zr93": [3.38, 6.45, 4.18], "Zr94": [7.85, 6.7, 10.78], "Zr95": [2.25, 1.83, 9.44], "Zr96": [9.21, 9.27, 9.5], "Zr97": [0.13, 6.18, 1.83], "Zr98": [3.42, 6.66, 7.9], "Zr99": [1.64, 3.61, 3.38], "Zr100": [9.36, 5.58, 7.84], "Zr101": [8.28, 0.62, 8.04], "Zr102": [1.72, 9.8, 9.26], "Zr103": [4.66, 0.03, 7.9], "Zr104": [5.54, 4.06, 3.07], "Zr105": [2.9, 1.21, 1.49], "Zr106": [0.54, 8.17, 6.65], "Zr107": [6.13, 11.68, 4.51], "Cl108": [1.26, 10.71, 3.89]}}, "gap_in_hse06_ev": 5.61, "gap_in_r2scan_ev": 4.39, "levels": [{"charges": "+1/0", "above_valence_edge_in_hse06_ev": 4.83, "below_conduction_edge_in_hse06_ev": 0.78, "above_valence_edge_in_r2scan_ev": 3.97, "notes_on_hse06": ["Here the spin changes on the atoms beside the Cl, and hardly on the Cl itself."]}, {"charges": "0/−1", "above_valence_edge_in_hse06_ev": 3.97, "below_conduction_edge_in_hse06_ev": 1.64, "above_valence_edge_in_r2scan_ev": 3.31, "notes_on_hse06": ["Here a carrier lies mainly on the film's atoms beyond the defect's first neighbours at charge −1, in a trap that the film has anyway or that the defect made."]}, {"charges": "+1/−1", "above_valence_edge_in_hse06_ev": 4.4, "below_conduction_edge_in_hse06_ev": 1.21, "above_valence_edge_in_r2scan_ev": 3.64, "notes_on_hse06": ["Here a carrier lies mainly on the film's atoms beyond the defect's first neighbours at charge −1, in a trap that the film has anyway or that the defect made."]}], "vertical_levels": [{"from_charge": "0", "to_charge": "+1", "above_valence_edge_in_hse06_ev": 3.45, "below_conduction_edge_in_hse06_ev": 2.16}], "states_in_hse06": [{"charge": "+1", "unpaired_electrons": 0, "lowest_of_the_charges_tried_at_fermi_levels": "below 4.40 eV", "formation_energy_in_hse06_ev": -1.76, "formation_energy_in_r2scan_ev": -1.09, "correction_included_in_hse06_ev": 0.23, "bonds_of_the_added_Cl": "Zr at 2.59, Zr at 2.74, Zr at 3.19 Å", "other_minima": [{"uncorrected_energy_over_this_in_hse06_ev": 0.1, "unpaired_electrons": 0}], "unpaired_electrons_tried_in_either_method": [0], "starts": {"HSE06": 2, "r²SCAN": 9}, "largest_force_ev_per_angstrom": 0.031, "relaxed_positions_of_atoms_that_moved_over_0.15_angstrom": {"O1": [0.99, 2.83, 5.15], "O2": [8.43, 5.19, 6.72], "O3": [3.63, 6.36, 6.05], "O4": [7.8, 1.0, 5.89], "O5": [2.72, 11.3, 8.54], "O6": [3.8, 6.51, 0.4], "O7": [9.42, 7.22, 9.15], "O8": [5.04, 9.92, 8.59], "O9": [7.73, 8.06, 2.49], "O10": [6.42, 6.52, 0.53], "O12": [1.96, 3.62, 10.25], "O13": [9.96, 1.89, 6.66], "O14": [1.36, 5.96, 8.74], "O15": [4.45, 1.06, 5.74], "O16": [6.38, 8.2, 7.13], "O17": [3.59, 4.1, 3.96], "O18": [5.93, 10.59, 6.1], "O19": [2.19, 8.42, 7.7], "O22": [10.35, 4.48, 9.61], "O23": [9.87, 0.87, 4.21], "O24": [1.85, 7.79, 1.67], "O25": [11.01, 4.36, 6.93], "O26": [-0.02, 9.68, 8.05], "O27": [10.62, 7.88, 2.81], "O28": [1.63, 0.21, 11.07], "O30": [5.54, 2.46, 4.14], "O31": [4.74, 7.31, 8.96], "O32": [9.25, 5.89, 0.89], "O34": [3.06, 1.78, 3.61], "O35": [5.89, 3.08, 10.29], "O36": [8.94, 5.98, 4.27], "O37": [10.66, 9.78, 4.54], "O38": [7.87, 9.13, 5.13], "O39": [5.0, 3.51, 1.45], "O40": [4.9, 6.19, 2.75], "O41": [10.24, 7.41, 6.29], "O44": [7.51, 5.09, 9.54], "O45": [1.26, 6.1, 0.03], "O47": [3.79, 4.69, 8.44], "O48": [2.37, 8.26, 10.4], "O49": [1.67, 5.49, 3.19], "O50": [8.13, 10.13, 7.53], "O51": [7.65, 4.18, 2.28], "O52": [3.65, 8.46, 3.58], "O53": [0.69, -0.54, 2.7], "O54": [7.14, 10.48, 1.1], "O55": [3.91, 1.65, 0.11], "O56": [8.75, 3.32, 4.81], "O57": [6.61, 4.93, 4.81], "O58": [9.06, 0.76, 1.23], "O59": [1.43, 2.17, 7.82], "O60": [3.12, 10.36, 2.06], "O61": [9.09, 10.1, 2.67], "O62": [6.46, 1.37, 0.71], "O63": [7.35, 12.4, 2.98], "O64": [7.09, 8.39, 9.6], "O66": [5.39, 10.53, 3.33], "O67": [1.29, 2.18, 1.81], "O68": [1.66, 7.76, 4.75], "O69": [8.85, 8.71, 0.22], "O70": [3.86, 3.36, 6.22], "O71": [-0.05, 9.83, 10.53], "Si72": [4.43, 9.5, 2.6], "Si73": [7.06, 9.48, 6.44], "Si75": [2.44, 7.31, 0.25], "Si79": [5.78, 8.48, 8.63], "Si80": [8.16, 9.31, 1.56], "Si81": [-0.61, 10.95, 3.52], "Si83": [9.02, 4.35, 1.53], "Si84": [7.49, 0.53, 1.61], "Si85": [1.11, 4.9, 9.93], "Si86": [9.07, 1.82, 5.26], "Si87": [4.04, 2.52, 4.83], "Si88": [8.16, 4.84, 5.16], "Si89": [5.35, 2.46, 0.31], "Zr90": [10.37, 0.22, 11.18], "Zr91": [8.98, 7.93, 4.05], "Zr92": [1.62, 9.15, 3.23], "Zr95": [2.25, 1.72, 9.57], "Zr96": [9.16, 9.26, 9.27], "Zr97": [0.26, 6.26, 1.98], "Zr98": [3.26, 6.53, 7.96], "Zr99": [1.6, 3.4, 3.39], "Zr100": [9.98, 5.93, 7.59], "Zr103": [4.58, 0.05, 7.69], "Zr104": [5.8, 4.26, 3.11], "Zr105": [2.68, 0.86, 1.67], "Zr106": [0.79, 8.82, 6.32], "Zr107": [6.12, 11.97, 4.48], "Cl108": [2.39, 10.64, 5.4]}}, {"charge": "0", "unpaired_electrons": 1, "carriers": "on or beside the defect", "formation_energy_in_hse06_ev": 3.07, "formation_energy_in_r2scan_ev": 2.88, "bonds_of_the_added_Cl": "Zr at 2.56, Zr at 2.87, Zr at 2.92 Å", "atoms_with_most_spin": [{"atom": "Zr92", "spin": 0.52, "from_the_added_atom_angstrom": 2.9, "bonds": "O at 2.14, O at 2.15, O at 2.16, O at 2.22, O at 2.29, O at 2.29, O at 2.66, Cl at 2.87 Å"}, {"atom": "Zr106", "spin": 0.12, "from_the_added_atom_angstrom": 2.6, "bonds": "O at 2.02, O at 2.03, O at 2.04, O at 2.13, O at 2.22, Cl at 2.56 Å"}], "other_minima": [{"uncorrected_energy_over_this_in_hse06_ev": 0.11, "unpaired_electrons": 1}], "unpaired_electrons_tried_in_either_method": [1], "starts": {"HSE06": 2, "r²SCAN": 12}, "largest_force_ev_per_angstrom": 0.034, "relaxed_positions_of_atoms_that_moved_over_0.15_angstrom": {"O1": [0.99, 2.85, 5.14], "O2": [8.39, 5.19, 6.76], "O3": [3.73, 6.34, 6.06], "O4": [7.85, 0.95, 5.86], "O5": [2.72, 11.29, 8.55], "O6": [3.79, 6.52, 0.43], "O7": [9.43, 7.19, 9.1], "O8": [5.05, 9.88, 8.52], "O9": [7.76, 8.11, 2.48], "O10": [6.41, 6.59, 0.48], "O12": [1.95, 3.62, 10.21], "O13": [9.98, 1.86, 6.62], "O14": [1.33, 5.93, 8.67], "O15": [4.5, 1.08, 5.74], "O16": [6.44, 8.19, 7.05], "O17": [3.62, 4.13, 3.96], "O18": [5.95, 10.59, 6.07], "O19": [2.17, 8.39, 7.64], "O21": [10.43, 4.37, 2.37], "O22": [10.34, 4.45, 9.58], "O24": [1.76, 7.86, 1.54], "O25": [10.96, 4.37, 6.87], "O26": [-0.02, 9.65, 7.99], "O27": [10.62, 7.83, 2.95], "O28": [1.62, 0.24, 11.07], "O29": [10.63, 1.84, 10.03], "O30": [5.53, 2.44, 4.07], "O31": [4.8, 7.27, 8.89], "O32": [9.25, 5.94, 0.88], "O33": [6.36, 0.76, 8.32], "O34": [3.02, 1.79, 3.65], "O35": [5.87, 3.04, 10.29], "O36": [8.79, 5.92, 4.29], "O37": [10.9, 10.03, 4.38], "O38": [7.93, 9.2, 5.08], "O39": [4.98, 3.53, 1.44], "O40": [4.95, 6.22, 2.73], "O41": [10.16, 7.47, 6.16], "O44": [7.47, 5.07, 9.56], "O47": [3.77, 4.67, 8.43], "O48": [2.42, 8.19, 10.27], "O49": [1.74, 5.52, 3.1], "O50": [8.15, 10.13, 7.49], "O51": [7.63, 4.24, 2.28], "O52": [3.7, 8.46, 3.6], "O53": [0.62, -0.25, 2.32], "O54": [7.17, 10.48, 1.08], "O55": [3.85, 1.67, 0.09], "O56": [8.69, 3.3, 4.85], "O57": [6.51, 4.85, 4.87], "O58": [9.0, 0.85, 1.13], "O59": [1.41, 2.19, 7.83], "O60": [3.14, 10.41, 2.13], "O61": [9.21, 10.14, 2.55], "O62": [6.36, 1.33, 0.73], "O63": [7.38, 12.39, 2.96], "O64": [7.12, 8.39, 9.54], "O66": [5.44, 10.51, 3.32], "O67": [1.36, 2.36, 1.77], "O68": [1.71, 7.62, 4.87], "O69": [8.87, 8.71, 0.18], "O70": [3.85, 3.35, 6.21], "O71": [-0.01, 9.78, 10.47], "Si72": [4.44, 9.53, 2.61], "Si73": [7.1, 9.49, 6.39], "Si75": [2.42, 7.31, 0.19], "Si79": [5.81, 8.46, 8.56], "Si80": [8.21, 9.33, 1.53], "Si81": [-0.51, 11.08, 3.33], "Si83": [9.02, 4.42, 1.55], "Si84": [7.47, 0.54, 1.58], "Si85": [1.08, 4.89, 9.87], "Si86": [9.09, 1.8, 5.23], "Si87": [4.05, 2.51, 4.82], "Si88": [8.06, 4.79, 5.22], "Si89": [5.29, 2.46, 0.31], "Zr90": [10.39, 0.14, 11.24], "Zr91": [8.94, 7.84, 4.07], "Zr92": [1.66, 9.08, 3.29], "Zr94": [7.9, 6.7, 10.62], "Zr95": [2.24, 1.72, 9.59], "Zr96": [9.19, 9.26, 9.21], "Zr97": [0.29, 6.3, 1.95], "Zr98": [3.26, 6.53, 7.93], "Zr99": [1.64, 3.46, 3.38], "Zr100": [10.0, 5.98, 7.5], "Zr103": [4.56, 0.03, 7.65], "Zr104": [5.79, 4.27, 3.09], "Zr105": [2.58, 0.86, 1.68], "Zr106": [0.82, 8.85, 6.2], "Zr107": [6.15, 11.97, 4.46], "Cl108": [2.58, 10.59, 5.55]}}, {"charge": "−1", "unpaired_electrons": 0, "carriers": "some trapped elsewhere in the film", "lowest_of_the_charges_tried_at_fermi_levels": "above 4.40 eV", "formation_energy_in_hse06_ev": 7.03, "formation_energy_in_r2scan_ev": 6.18, "correction_included_in_hse06_ev": 0.02, "bonds_of_the_added_Cl": "Zr at 2.59, Zr at 2.71 Å", "shortest_new_or_shortened_unbridged_contacts_between_the_films_cations": ["Si81–Zr92 at 2.65 Å"], "trapped_pairs": [{"what": "a pair of electrons", "mainly_on": [{"atom": "Si81", "share": 0.37, "from_the_added_atom_angstrom": 3.3, "bonds": "O at 1.64, O at 1.68, O at 1.71, Zr at 2.65 Å"}, {"atom": "Zr92", "share": 0.2, "from_the_added_atom_angstrom": 2.7, "bonds": "O at 2.09, O at 2.14, O at 2.17, O at 2.19, O at 2.29, O at 2.51, Si at 2.65, Cl at 2.71 Å"}]}], "other_minima": [{"uncorrected_energy_over_this_in_hse06_ev": 0.95, "unpaired_electrons": 2}, {"uncorrected_energy_over_this_in_hse06_ev": 1.01, "unpaired_electrons": 0, "carriers": "on or beside the defect"}, {"uncorrected_energy_over_this_in_hse06_ev": 1.1, "unpaired_electrons": 2}, {"uncorrected_energy_over_this_in_hse06_ev": 1.24, "unpaired_electrons": 2}], "unpaired_electrons_tried_in_either_method": [0, 2], "starts": {"HSE06": 5, "r²SCAN": 23}, "largest_force_ev_per_angstrom": 0.023, "relaxed_positions_of_atoms_that_moved_over_0.15_angstrom": {"O1": [0.92, 2.89, 5.15], "O2": [8.35, 4.98, 6.73], "O3": [3.76, 6.42, 6.08], "O5": [2.78, 11.26, 8.56], "O6": [3.78, 6.53, 0.54], "O7": [9.37, 7.14, 9.15], "O8": [5.07, 9.88, 8.73], "O10": [6.41, 6.7, 0.58], "O12": [1.98, 3.63, 10.1], "O14": [1.35, 5.96, 8.69], "O15": [4.47, 0.83, 5.82], "O16": [6.31, 8.11, 7.25], "O18": [5.91, 10.48, 6.15], "O20": [8.92, 3.54, 0.2], "O24": [1.73, 7.86, 1.63], "O25": [10.92, 4.2, 7.08], "O26": [-0.02, 9.58, 8.11], "O27": [10.58, 7.75, 2.85], "O28": [1.62, 0.31, 10.99], "O29": [10.62, 1.88, 10.09], "O30": [5.47, 2.29, 4.13], "O31": [4.73, 7.26, 9.09], "O32": [9.17, 5.94, 0.96], "O34": [2.96, 1.82, 3.8], "O35": [5.97, 3.0, 10.3], "O36": [8.9, 5.82, 4.31], "O37": [10.45, 9.31, 4.75], "O38": [7.66, 8.86, 5.16], "O39": [5.0, 3.47, 1.45], "O41": [10.14, 7.21, 6.37], "O43": [4.89, 8.7, 1.44], "O44": [7.47, 5.08, 9.5], "O45": [1.29, 6.1, -0.01], "O46": [8.95, -0.22, 9.71], "O48": [2.42, 8.27, 10.41], "O49": [1.61, 5.63, 3.26], "O50": [8.14, 10.01, 7.51], "O51": [7.56, 4.21, 2.33], "O52": [3.5, 8.54, 3.58], "O53": [0.6, 0.72, 2.04], "O54": [7.37, 10.46, 1.01], "O55": [3.87, 1.73, -0.07], "O56": [8.72, 3.15, 4.79], "O57": [6.56, 4.72, 4.85], "O58": [8.84, 1.12, 0.94], "O59": [1.42, 2.02, 7.75], "O60": [2.93, 10.53, 2.09], "O61": [9.79, 10.41, 1.85], "O62": [6.19, 1.2, 0.81], "O63": [7.41, 12.23, 2.96], "O64": [7.1, 8.37, 9.68], "O66": [5.25, 10.57, 3.3], "O68": [1.67, 7.65, 4.93], "O69": [8.98, 8.6, 0.14], "O71": [0.0, 9.83, 10.55], "Si73": [7.01, 9.34, 6.5], "Si75": [2.43, 7.34, 0.29], "Si79": [5.76, 8.43, 8.76], "Si80": [8.52, 9.42, 1.47], "Si81": [-0.07, 11.26, 3.05], "Si83": [8.94, 4.4, 1.58], "Si84": [7.47, 0.54, 1.53], "Si85": [1.11, 4.92, 9.88], "Si87": [4.06, 2.16, 4.95], "Si88": [8.13, 4.66, 5.15], "Si89": [5.31, 2.44, 0.28], "Zr90": [10.35, 0.18, 11.33], "Zr91": [9.07, 7.82, 4.28], "Zr92": [1.37, 9.05, 3.4], "Zr96": [9.21, 9.21, 9.31], "Zr97": [0.25, 6.23, 1.92], "Zr98": [3.28, 6.56, 7.96], "Zr100": [9.85, 5.75, 7.67], "Zr104": [5.66, 4.27, 3.15], "Zr105": [2.61, 1.07, 1.57], "Zr106": [0.69, 8.66, 6.39], "Zr107": [6.19, 11.83, 4.45], "Cl108": [2.12, 10.62, 5.49]}}]}